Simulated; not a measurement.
{"material": "ZrC on AlGaAs₂(001)", "family": "semiconductors under one contact", "design": {"semiconductor": "AlGaAs2", "face": "(001)", "contact": "ZrC"}, "name": "ZrC on AlGaAs₂(001)", "semiconductor": "AlGaAs2", "semiconductor_face": "(001)", "contact": "ZrC", "contact_structure": "rock salt", "contact_space_group": "Fm-3m", "spin": "none, so any magnetic order is left out", "terminating_element": null, "segregated_element": null, "method": "Periodic cells of alternating semiconductor and contact, each with two interfaces and its own orientation of the contact, which takes the strain. The learned potential PET-MAD chose each cell's endings and arrangement. Our DFT code then relaxed all but the semiconductor's middle in r²SCAN (PAW, 480 eV). A barrier joins r²SCAN's Fermi level to the bulk's HSE06 band edges through the electrostatic potential in that middle, with spin–orbit coupling in the valence edge. It and the interface energy are means of the cell's two interfaces. The interface energy is against the bulk semiconductor and the strained contact, whose strain energy is the learned potential's, at the chemical potentials given, which are in the middle of any range that is left free, and against the pure element for any added atoms. That with no reservoir has each cell at the potentials that favour it least, of those that the two crystals allow with the difference between the two mixed elements held as given. A relaxation has settled once its forces are under 0.12 eV/Å and the next step promises under 0.03 eV, or once they are under 0.35 eV/Å and two steps have gained under 0.03 eV.", "check_against_measurements": {"summary": "The calculated electron barriers were compared with 84 published values, for cleanly laid metals and a few silicides on 16 semiconductors, and their difference between two semiconductors under one contact was 0.42 eV off (root mean square), or 0.38 eV without two partly finished cases. Diamond, SiC, GaN and ZnO were then set aside, as their barriers had been 0.6 to 1.2 eV off in separate checks of changing the contact, and on the other eleven it was 0.30 eV off, against 0.58 eV for predicting none, with barriers that were 0.16 eV too low on average, and nearly 0.4 eV on ZnS, ZnTe and CdTe. The difference between two contacts on one III–V crystal was worse than predicting none, and so was that between two nitrides or other such compounds on Si or Ge. On Ge, counting a later comparison, six of the seven contacts that were calculated under 0.35 eV measure 0.49 to 0.60. The ordered alloys, InAs, GaSb, AlSb, AlP, BP, BAs, BeTe, CdSe, the polar faces of CdS, compound contacts on any of these but Si and Ge, hole barriers, interface energies and the effect of changing the face are unchecked.", "properties": {"electron barrier": {"bar": "missed, with an error in a change of 0.42 eV, against a bar of 0.40 and 1.50 for predicting no change, once two partly finished cases are counted", "least_change_taken_as_resolved": "0.45 eV"}}, "failed": {"a barrier's change between two contacts on one III–V crystal": "an error in a change of 0.22 eV, against a bar of 0.40 and 0.17 for predicting no change", "a barrier's change between two nitrides or other such compounds on Si or Ge": "an error in a change of 0.36 eV, against a bar of 0.40 and 0.26 for predicting no change"}}, "notes": ["with one cell, the barrier is that of the arrangement found, and another search could give a different one", "arsenic's chemical potential is against its layers as r²SCAN relaxed them, which lie much further apart than in grey arsenic", "every interface is clean and at 0 K; the search lets the outer 3 to 4 Å of each crystal mix, which for a reactive metal can take up most or all of the contact, as that may be only 11 Å thick", "the search is short and can miss the lowest arrangement, and the barriers have no image lowering or band bending", "the k-mesh is shifted to leave out the zone's centre, so states at a band's very edge aren't sampled; a negative barrier means that the Fermi level lies in the band, and its size is rough", "VASP supplied the band edges' small steps from the k-mesh to the true extrema, and the spin–orbit shift", "the two mixed elements' chemical potentials differ as the energies of formation of AlAs and GaAs do, or as nearly as the contact allows", "AlGaAs₂ is an ordered crystal, which stands for the alloy with equal parts", "a parent compound's calculated gap is 0.2 to 0.4 eV too narrow, so this crystal's is probably narrower than the real alloy's"], "caution": "Some of these results are doubtful; see the notes after them.", "electron_barrier_eV": 0.57, "hole_barrier_eV": 1.17, "hse06_band_gap_eV": 1.74, "interface_energy_J_per_m2": 0.35, "interface_energy_with_no_reservoir_J_per_m2": 1.45, "values_are": "means over the cells", "cells_without_a_result": 0, "barrier_standard_error_eV": 0.14, "barrier_standard_error_is": "from the 0.14 eV by which such a contact's cells usually scatter", "chemical_potentials_against_the_elements_eV": {"Al": -0.79, "Ga": -0.45, "As": -0.45, "Zr": -1.07, "C": -1.07}, "cells": [{"contact_face": "(111)", "contact_strains_percent": [2.2, -1.6], "area_angstrom2": 48.4, "formula": "C25Al9As24Ga12Zr30", "electron_barrier_eV": 0.57, "hole_barrier_eV": 1.17, "interface_energy_J_per_m2": 0.35, "k_mesh": [6, 4, 1], "largest_force_eV_per_angstrom": 0.072, "relaxation_settled": true, "thickest_mixed_layer_angstrom": 0.0, "contact_atoms": 55, "contact_atoms_over_3.6_angstrom_from_the_semiconductors": 41, "structure_from_the_learned_potential": {"lattice_angstrom": [[4.015, 4.015, 0.0], [-8.029, 4.015, 0.0], [-0.754, 1.691, 37.417]], "species": ["Zr", "Zr", "Zr", "Zr", "Zr", "C", "C", "C", "C", "C", "Zr", "Zr", "Zr", "Zr", "Zr", "As", "As", "As", "Ga", "Ga", "Ga", "As", "As", "As", "Al", "Al", "Al", "As", "As", "As", "Ga", "Ga", "Ga", "As", "As", "As", "Al", "Al", "Al", "As", "As", "As", "Ga", "Ga", "Ga", "As", "As", "As", "Al", "Al", "Al", "As", "As", "As", "Ga", "Ga", "Ga", "As", "As", "As", "Zr", "Zr", "Zr", "Zr", "Zr", "C", "C", "C", "C", "C", "Zr", "Zr", "Zr", "Zr", "Zr", "C", "C", "C", "C", "C", "Zr", "Zr", "Zr", "Zr", "Zr", "C", "C", "C", "C", "C", "Zr", "Zr", "Zr", "Zr", "Zr", "C", "C", "C", "C", "C"], "cartesian_positions_angstrom": [[-6.27, 3.74, -13.269], [2.567, 2.951, -13.259], [-3.047, 4.543, -13.256], [-0.628, 2.146, -13.248], [0.167, 5.364, -13.246], [-3.617, 6.41, -11.855], [-4.366, 3.206, -11.772], [1.216, 1.625, -11.775], [-1.143, 4.032, -11.729], [2.07, 4.825, -11.725], [-4.934, 5.09, -10.68], [-1.745, 5.911, -10.609], [-0.079, 0.239, -10.589], [0.682, 3.483, -10.588], [-2.481, 2.635, -10.585], [-3.778, 6.12, -8.535], [-0.265, 2.028, -8.523], [-0.034, 5.92, -8.517], [-3.987, 4.03, -7.15], [0.003, 0.021, -7.062], [-0.012, 4.0, -7.03], [-5.99, 4.039, -5.702], [2.011, 3.998, -5.663], [-2.03, 4.012, -5.661], [-2.007, 6.022, -4.256], [2.007, 2.007, -4.256], [-2.007, 2.007, -4.256], [0.0, 6.022, -2.844], [-4.015, 6.022, -2.844], [0.0, 2.007, -2.844], [-4.015, 4.015, -1.422], [0.0, 0.0, -1.422], [0.0, 4.015, -1.422], [-6.022, 4.015, 0.0], [2.007, 4.015, 0.0], [-2.007, 4.015, 0.0], [-2.007, 6.022, 1.411], [2.007, 2.007, 1.411], [-2.007, 2.007, 1.411], [0.0, 6.022, 2.822], [-4.015, 6.022, 2.822], [0.0, 2.007, 2.822], [-4.015, 4.015, 4.245], [0.0, 0.0, 4.245], [0.0, 4.015, 4.245], [-6.027, 3.996, 5.674], [2.012, 4.013, 5.679], [-2.006, 4.024, 5.68], [-6.01, 6.004, 7.061], [-1.999, 2.015, 7.074], [-2.033, 6.02, 7.108], [0.026, 1.999, 8.478], [-4.011, 2.03, 8.483], [-4.053, 5.982, 8.542], [0.021, 4.022, 9.843], [3.993, 4.016, 9.884], [-4.027, 3.974, 9.986], [1.983, 4.272, 11.342], [-1.889, 4.054, 11.343], [-6.125, 3.769, 11.358], [-2.656, 2.501, 13.401], [0.508, 3.355, 13.406], [3.754, 4.113, 13.408], [-1.916, 5.779, 13.427], [-5.114, 4.958, 13.494], [-0.833, 1.964, 14.542], [-0.038, 5.176, 14.549], [-3.23, 4.385, 14.586], [2.37, 2.819, 14.595], [-6.428, 3.637, 14.673], [-1.368, 3.868, 16.063], [1.851, 4.663, 16.065], [-4.56, 3.068, 16.071], [1.047, 1.468, 16.074], [-3.757, 6.291, 16.085], [0.502, 3.332, 17.378], [3.715, 4.129, 17.382], [-1.901, 5.729, 17.376], [-2.7, 2.52, 17.375], [-5.11, 4.934, 17.385], [-3.242, 4.395, 18.764], [-0.03, 5.197, 18.759], [2.378, 2.788, 18.762], [-6.452, 3.593, 18.764], [-0.835, 1.986, 18.759], [-1.375, 3.852, 20.117], [1.836, 4.654, 20.117], [-3.783, 6.261, 20.119], [-4.587, 3.049, 20.118], [1.033, 1.442, 20.117], [-5.128, 4.918, 21.47], [-1.915, 5.721, 21.473], [0.492, 3.312, 21.467], [3.702, 4.112, 21.467], [-2.72, 2.51, 21.472], [-3.255, 4.372, 22.86], [-0.052, 5.184, 22.857], [2.361, 2.768, 22.85], [-6.463, 3.574, 22.859], [-0.85, 1.973, 22.853]]}, "structure_relaxed_in_r2scan": {"lattice_angstrom": [[4.015, 4.015, 0.0], [-8.029, 4.015, 0.0], [-0.753, 1.703, 37.352]], "species": ["Zr", "Zr", "Zr", "Zr", "Zr", "C", "C", "C", "C", "C", "Zr", "Zr", "Zr", "Zr", "Zr", "As", "As", "As", "Ga", "Ga", "Ga", "As", "As", "As", "Al", "Al", "Al", "As", "As", "As", "Ga", "Ga", "Ga", "As", "As", "As", "Al", "Al", "Al", "As", "As", "As", "Ga", "Ga", "Ga", "As", "As", "As", "Al", "Al", "Al", "As", "As", "As", "Ga", "Ga", "Ga", "As", "As", "As", "Zr", "Zr", "Zr", "Zr", "Zr", "C", "C", "C", "C", "C", "Zr", "Zr", "Zr", "Zr", "Zr", "C", "C", "C", "C", "C", "Zr", "Zr", "Zr", "Zr", "Zr", "C", "C", "C", "C", "C", "Zr", "Zr", "Zr", "Zr", "Zr", "C", "C", "C", "C", "C"], "cartesian_positions_angstrom": [[-6.259, 3.741, -13.256], [2.586, 2.928, -13.256], [-3.05, 4.545, -13.258], [-0.622, 2.129, -13.251], [0.162, 5.352, -13.253], [-3.621, 6.396, -11.833], [-4.365, 3.192, -11.77], [1.236, 1.612, -11.769], [-1.118, 4.033, -11.701], [2.084, 4.837, -11.68], [-4.922, 5.078, -10.665], [-1.729, 5.914, -10.61], [-0.053, 0.224, -10.581], [0.68, 3.463, -10.592], [-2.483, 2.635, -10.59], [-3.739, 6.134, -8.516], [-0.28, 2.034, -8.506], [-0.021, 5.905, -8.496], [-4.016, 4.036, -7.173], [-0.008, 0.033, -7.067], [-0.024, 3.983, -7.021], [-6.003, 4.039, -5.692], [2.005, 4.0, -5.654], [-2.05, 4.013, -5.664], [-2.007, 6.022, -4.256], [2.007, 2.007, -4.256], [-2.007, 2.007, -4.256], [0.0, 6.022, -2.844], [-4.015, 6.022, -2.844], [0.0, 2.007, -2.844], [-4.015, 4.015, -1.422], [0.0, 0.0, -1.422], [0.0, 4.015, -1.422], [-6.022, 4.015, 0.0], [2.007, 4.015, 0.0], [-2.007, 4.015, 0.0], [-2.007, 6.022, 1.411], [2.007, 2.007, 1.411], [-2.007, 2.007, 1.411], [0.0, 6.022, 2.822], [-4.015, 6.022, 2.822], [0.0, 2.007, 2.822], [-4.015, 4.015, 4.245], [0.0, 0.0, 4.245], [0.0, 4.015, 4.245], [-6.027, 4.0, 5.661], [2.01, 4.018, 5.668], [-2.008, 4.029, 5.672], [-6.015, 6.008, 7.062], [-2.004, 2.02, 7.079], [-2.035, 6.029, 7.114], [0.023, 2.007, 8.476], [-4.014, 2.048, 8.488], [-4.059, 6.002, 8.538], [0.03, 4.034, 9.845], [3.982, 4.03, 9.904], [-4.032, 4.005, 10.006], [1.972, 4.294, 11.345], [-1.888, 4.038, 11.332], [-6.127, 3.733, 11.353], [-2.656, 2.5, 13.423], [0.52, 3.352, 13.432], [3.758, 4.085, 13.421], [-1.925, 5.761, 13.45], [-5.114, 4.944, 13.506], [-0.85, 1.951, 14.527], [-0.048, 5.151, 14.534], [-3.227, 4.38, 14.601], [2.376, 2.802, 14.612], [-6.425, 3.638, 14.671], [-1.365, 3.869, 16.093], [1.86, 4.658, 16.091], [-4.573, 3.07, 16.099], [1.053, 1.448, 16.097], [-3.768, 6.276, 16.099], [0.502, 3.322, 17.359], [3.711, 4.128, 17.37], [-1.898, 5.724, 17.365], [-2.705, 2.514, 17.357], [-5.112, 4.928, 17.385], [-3.245, 4.39, 18.76], [-0.029, 5.193, 18.762], [2.38, 2.784, 18.758], [-6.453, 3.586, 18.764], [-0.832, 1.983, 18.759], [-1.373, 3.851, 20.097], [1.837, 4.657, 20.095], [-3.78, 6.26, 20.1], [-4.583, 3.045, 20.1], [1.033, 1.44, 20.097], [-5.126, 4.917, 21.435], [-1.914, 5.717, 21.434], [0.498, 3.31, 21.434], [3.708, 4.115, 21.431], [-2.717, 2.507, 21.438], [-3.246, 4.379, 22.838], [-0.042, 5.188, 22.833], [2.366, 2.772, 22.809], [-6.456, 3.572, 22.828], [-0.85, 1.976, 22.826]]}}], "notes_on_the_results": {"notes": ["in cell 1 the two interfaces together are rich in the semiconductor's anions, as the search could choose among a face's endings and add atoms; a real contact with fewer to draw on could have another barrier", "the search could add or remove atoms at the chemical potentials given, as if from a reservoir, and the interface energy includes what that gained; had the two crystals been their only source, with pure elements left over or the alloy's proportions shifted, the same cells would give 1.45 J/m², or less if those elements reacted in turn", "along (001) this ordered alloy is a stack of pure planes, and the search tried only three of each face's four endings, so which parent compound's layer meets the contact, and a surplus of up to a plane, may come from that limit or from only a slight preference"]}, "run_times": ["structure search with the learned potential PET-MAD, 3 runs (100 to 182 atoms): 305 to 538 s each on 16 vCPUs (Intel Xeon).", "r²SCAN relaxation in our DFT code (100 atoms): 101 s on 16 vCPUs (AMD EPYC).", "r²SCAN single point in our DFT code (100 atoms): 644 s on 16 vCPUs (Intel Xeon)."]}